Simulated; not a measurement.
{"formula": "Mg2InAlF8", "space_group": "C2/m", "property": "band gap under pressure", "method": {"name": "r²SCAN, from cells of slightly less and more volume with the shape and atoms relaxed, at 0 K", "program": "dft", "known_error": "In our tests of r²SCAN on nine mostly stiff crystals without moments, the gap's dE/d ln V was on average 1.0 eV from the measured one and its dE/dP 7 meV per GPa, though a soft crystal's error per GPa can be many times that."}, "notes": ["The remaining notes are on the crystal's structure and ground state.", "The gap of a halide in r²SCAN is typically 25 to 35% too narrow, by our tests."], "values": {"gap_slope_with_pressure_meV_per_GPa": -50.1, "gap_slope_with_log_volume_eV": 1.53, "least_direct_gap_slope_with_log_volume_eV": 1.61, "hydrostatic_bulk_modulus_GPa": 30.5}, "structure": {"cell": {"a": 7.945, "b": 6.017, "c": 7.184, "beta": 107.89}, "sites": [["Mg", "4i", 0.4496, 0, 0.7713], ["In", "2a", 0, 0, 0], ["Al", "2c", 0, 0, 0.5], ["F", "4i", 0.2336, 0, 0.5572], ["F", "4i", 0.3432, 0, 0.9851], ["F", "8j", 0.017, 0.2181, 0.6835]], "relaxed_in": "r²SCAN", "starting_structure": "a calculated one from the Alexandria database"}, "ground_state": {"method": "r²SCAN", "program": "dft", "energy_above_hull_meV_per_atom": 121, "band_gap_eV": 3.95, "magnetic_order": "none"}, "notes_on_the_results": {"notes": ["With 2% less and more volume (steps of 0.02 in ln V), and the shape and atoms relaxed, the pressure changes by +0.65 and −0.57 GPa, which is a bulk modulus of 30.5 GPa. Each 1% of volume changes a by 0.62%, b by 0.13% and c by 0.21%, and the angles too.", "The r²SCAN gap changes by −29 meV when squeezed and by +32 meV when stretched, so dE/d ln V is 1.53 eV and dE/dP is −50.1 meV per GPa.", "The least direct gap changes by −36 meV when squeezed and by +29 meV when stretched, so its dE/d ln V is 1.61 eV and its dE/dP is −52.9 meV per GPa."]}, "run_times": {"this_property": ["r²SCAN relaxation in a fixed cell, 9 runs (12 atoms, 240 k-points): from 7 s (1 step) to 31 s (3 steps) on 16 vCPUs, summing to 2.1 min.", "r²SCAN single point with band energies, 3 runs (12 atoms, bands at 44 k-points): from 12 s to 13 s (both of those: 75 k-points) on 4 vCPUs (Intel Xeon), summing to 37 s.", "Together these used 36 vCPU-minutes."]}}